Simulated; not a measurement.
{"formula": "BaDyFe4O7", "space_group": "P1", "property": "electric field gradients and quadrupole couplings", "method": {"name": "r²SCAN+U (U = 2.5 eV on Fe)", "program": "our DFT code", "known_error": "In our tests on 74 crystals, none a known magnet or with a U, 83 quadrupole couplings lay typically 10% from the measured ones, but small ones can be far off, and in four salts with nearly degenerate d orbitals Fe's Mössbauer splittings were mostly 1.6 to 3 times too large."}, "notes": ["The gradients are for atoms at rest. Vzz is the tensor's principal value of largest size. A coupling is the size of eQVzz/h, for the isotope's tabulated quadrupole moment Q (Stone, IAEA, INDC(NDS)-0833, 2021). A site's number counts its element's sites in the structure's order.", "The gradients are those of the magnetic state, whose order, uneven filling of the orbitals or slight distortion can give a site a gradient or an asymmetry that the structure's symmetry forbids. Where it makes a site's atoms differ, the largest is given. An NQR line leaves out the hyperfine field of that order, which would split it.", "Any hyperfine field from the 4f moments of Dy is left out.", "The remaining notes are on the crystal's structure and ground state.", "Dy is calculated as trivalent, with its 4f electrons held in the core, so their moment and levels are left out. Its PAW file is pslibrary's, regenerated with an added f projector that was set by agreement with VASP.", "In our tests on oxides, the gap in r²SCAN with a U missed measured ones by 0.5 eV on average, and was about as often too wide as too narrow.", "r²SCAN+U can choose the wrong magnetic order, or give one to a crystal that really has none.", "With a U, an order of the d orbitals can distort a crystal far more than it really does."], "caution": "Some of these results are doubtful; see the notes after them.", "values": {"sites": {"Ba": {"Vzz_1e21_V_per_m2": -8.97, "asymmetry": 0.63, "isotope": "137Ba", "quadrupole_coupling_size_MHz": 51.2, "highest_NQR_line_MHz": 27.2}, "Dy": {"Vzz_1e21_V_per_m2": null}, "Fe1": {"Vzz_1e21_V_per_m2": 2.95, "asymmetry": 0.61}, "Fe2": {"Vzz_1e21_V_per_m2": 14.7, "asymmetry": 0.93}, "Fe3": {"Vzz_1e21_V_per_m2": 12.2, "asymmetry": 0.07}, "Fe4": {"Vzz_1e21_V_per_m2": -12.0, "asymmetry": 0.6}, "O1": {"Vzz_1e21_V_per_m2": 2.93, "asymmetry": 0.78, "Vzz_axis": "at 33° to its shortest bond (to Fe)", "isotope": "17O", "quadrupole_coupling_size_MHz": 1.81, "highest_NQR_line_MHz": 0.497}, "O2": {"Vzz_1e21_V_per_m2": 1.84, "asymmetry": 0.54, "Vzz_axis": "at 25° to its shortest bond (to Fe)", "isotope": "17O", "quadrupole_coupling_size_MHz": 1.14, "highest_NQR_line_MHz": 0.324}, "O3": {"Vzz_1e21_V_per_m2": -2.16, "asymmetry": 0.98, "isotope": "17O", "quadrupole_coupling_size_MHz": 1.34, "highest_NQR_line_MHz": 0.355}, "O4": {"Vzz_1e21_V_per_m2": -2.22, "asymmetry": 0.8, "Vzz_axis": "at 83° to its shortest bond (to Fe)", "isotope": "17O", "quadrupole_coupling_size_MHz": 1.37, "highest_NQR_line_MHz": 0.375}, "O5": {"Vzz_1e21_V_per_m2": 1.0, "asymmetry": 0.76, "Vzz_axis": "at 25° to its shortest bond (to Fe)", "isotope": "17O", "quadrupole_coupling_size_MHz": 0.619, "highest_NQR_line_MHz": 0.17}, "O6": {"Vzz_1e21_V_per_m2": 2.34, "asymmetry": 0.75, "Vzz_axis": "at 41° to its shortest bond (to Fe)", "isotope": "17O", "quadrupole_coupling_size_MHz": 1.45, "highest_NQR_line_MHz": 0.399}, "O7": {"Vzz_1e21_V_per_m2": -2.56, "asymmetry": 0.33, "Vzz_axis": "at 86° to its shortest bond (to Fe)", "isotope": "17O", "quadrupole_coupling_size_MHz": 1.58, "highest_NQR_line_MHz": 0.465}}}, "structure": {"cell": {"a": 6.166, "b": 6.319, "c": 6.326, "alpha": 118.41, "beta": 118.28, "gamma": 91.64}, "sites": [["Ba", "1a", 0, 0, 0], ["Dy", "1a", 0.2619, 0.759, 0.4994], ["Fe", "1a", 0.1282, 0.3603, 0.7472], ["Fe", "1a", 0.6144, 0.8694, 0.2494], ["Fe", "1a", 0.6202, 0.3909, 0.7], ["Fe", "1a", 0.6507, 0.3621, 0.2404], ["O", "1a", 0.0023, 0.0027, 0.5671], ["O", "1a", 0.0175, 0.5271, 0.0004], ["O", "1a", 0.0407, 0.4389, 0.4701], ["O", "1a", 0.4431, 0.0303, 0.4478], ["O", "1a", 0.5023, 0.4904, 0.981], ["O", "1a", 0.5359, 0.9899, 0.9817], ["O", "1a", 0.5822, 0.5855, 0.53]], "relaxed_in": "r²SCAN+U (U = 2.5 eV on Fe)", "starting_structure": "a calculated one from the Materials Project"}, "ground_state": {"method": "r²SCAN+U", "program": "our DFT code", "energy_above_hull_meV_per_atom": 50, "magnetic_order_without_4f_moments": "ferrimagnetic", "kind_of_order_is_decided_in_this_method": false}, "notes_on_the_results": {"notes": ["In 10²¹ V/m², Vzz comes out as +2.98 (asymmetry 0.91) at Dy. That isn't given as a value, since the 4f electrons are frozen as a round shell, which leaves out their own gradient.", "By Löwdin's projections, O1's p orbital along the axis of Vzz holds 1.69 electrons, and the two across it 1.73 each on average; O6's p orbital along the axis of Vzz holds 1.70 electrons, and the two across it 1.73 each on average; O7's p orbital along the axis of Vzz holds 1.74 electrons, and the two across it 1.70 each on average. These counts move charge from anions to cations, so they compare only between sites with like neighbours, and to about 0.03 electron. In our tests an imbalance of under 0.2 electron followed the gradient poorly.", "Where the asymmetry is near 1, Vzz's sign and axis say little.", "The remaining notes are on the crystal's structure and ground state.", "The crystal's relaxation began in space group I-4 with 13 atoms in the primitive cell, and didn't keep that symmetry.", "Another structure of this formula, one from the Materials Project in space group P2_1, lies 5 meV per atom below the crystal.", "The lowest calculated mixture of competing phases rests on the fitted energy of Fe, with which that metal's compounds are usually off by 0.1 eV for each of its atoms, and seldom by over 0.3. Alloys and other metal-rich compounds of Fe are left out in r²SCAN+U, and one of them might lower the mixture.", "The magnetic order is undecided, since the lowest states are too close to rank with confidence.", "The electrons with a U may settle in several states, and this is the lowest that a search found in this cell."]}, "run_times": {"this_property": ["Our DFT code, r²SCAN+U single point with electric field gradients (26 atoms, 108 k-points, spin-polarised): 3.0 min on 16 vCPUs (AMD EPYC).", "Our DFT code, r²SCAN+U single point (26 atoms, 108 k-points, spin-polarised): 3.4 min on 16 vCPUs (AMD EPYC).", "Together these used 1.7 vCPU-hours."]}}